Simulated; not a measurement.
{"material": "amorphous Si₀.₈Zr₀.₂O₂ on monolayer MoS₂", "family": "amorphous insulators on monolayer channels", "design": {"channel": "MoS2", "host": "Si", "guest": "Zr", "share": 0.2, "nitrogen": 0}, "what": "one cell of amorphous Si₀.₈Zr₀.₂O₂", "formula": "Zr7O70Si28", "method": "Quenched from the melt with the learned potential PET-MAD, which also gave the vibrations, and relaxed with its cell in r²SCAN (our DFT code). The gap with vibrations is from one snapshot, so its difference from the gap at rest is noisy. A gap is at Γ. It passes over one filled level for every 20 anions, and up to as many empty ones that are spread over fewer than ten atoms. The optical permittivity is from r²SCAN in VASP.", "check_against_measurements": {"summary": "This method failed its check, against 20 barriers for holes by photoemission on MoS₂ and WS₂ of one or more layers. A change of insulator was 1.31 eV off (root mean square), where 0.5 was allowed and predicting no change gives 1.28. The values were 1.0 eV off, and the worst, one each of TiO₂ and ZnO, 2.5 eV. Three changes of channel on silica were 0.95 eV off, against 0.57. Six conduction edges by internal photoemission were from 0.4 eV too low to 1.4 eV too high. These figures are from before hydrogen was tethered to the anions in the melt. The channel's gap, which the barrier for electrons subtracts, is unchecked, as are the density, the permittivity and the bonds.", "properties": {}}, "caveats": ["By our own rule, a cell is partly crystallised if its cations' strongest Bragg peak is over half a perfect crystal's. Glassy ones have 0.15 to 0.4 of it, and some lie between.", "The hybrid's gaps of these glasses can miss those of real films by about 2 eV either way. Silica's is 9.9 eV against a measured 8.9 (Afanas'ev and Stesmans, 2000)."], "quench_ps": 13.8, "partly_crystallised": false, "density_g_cm3": 2.504, "optical_permittivity_zz": 2.303, "gap_ev": {"r2scan": 5.856, "hse06": 6.878, "dielectric_dependent_pbe0": 9.574, "dielectric_dependent_pbe0_with_vibrations": 9.134}, "cations": {"Si": {"anions_around": 4.0, "median_bond_angstrom": 1.626}, "Zr": {"anions_around": 5.571, "median_bond_angstrom": 2.037}}, "largest_force_left_ev_angstrom": 0.03, "structure_from_learned_potential": {"lattice_angstrom": [[11.835, 0.0, 0.0], [0.0, 11.835, 0.0], [0.0, 0.0, 11.835]], "sites_fractional": [["Si", 0.9449, 0.7312, 0.78], ["O", 0.0697, 0.3595, 0.6975], ["O", 0.4324, 0.1735, 0.8451], ["Si", 0.3236, 0.7962, 0.4282], ["O", 0.5185, 0.992, 0.4276], ["O", 0.2901, 0.3026, 0.9824], ["O", 0.0936, 0.7546, 0.5752], ["O", 0.9682, 0.2983, 0.8786], ["O", 0.3457, 0.0048, 0.231], ["O", 0.0484, 0.7883, 0.851], ["O", 0.0986, 0.9635, 0.9757], ["O", 0.3341, 0.7184, 0.5357], ["O", 0.7263, 0.2762, 0.1277], ["O", 0.3459, 0.1399, 0.4255], ["Zr", 0.2343, 0.1224, 0.3033], ["Si", 0.4051, 0.0351, 0.4914], ["Zr", 0.264, 0.9463, 0.0804], ["O", 0.9411, 0.3562, 0.5], ["Si", 0.9196, 0.8302, 0.3197], ["Si", 0.9768, 0.0472, 0.4264], ["O", 0.9083, 0.8159, 0.6762], ["Si", 0.9446, 0.3569, 0.7535], ["Si", 0.0968, 0.6246, 0.6227], ["O", 0.7338, 0.2853, 0.5271], ["O", 0.1693, 0.951, 0.7514], ["O", 0.6384, 0.5092, 0.574], ["O", 0.138, 0.021, 0.1815], ["Si", 0.3572, 0.7073, 0.1089], ["O", 0.4796, 0.3617, 0.523], ["O", 0.104, 0.208, 0.0401], ["O", 0.2651, 0.8504, 0.9233], ["O", 0.0343, 0.8031, 0.2488], ["Si", 0.7518, 0.03, 0.9466], ["Si", 0.7366, 0.7671, 0.932], ["O", 0.4428, 0.7798, 0.3541], ["Zr", 0.4459, 0.7931, 0.8945], ["O", 0.5872, 0.1217, 0.235], ["O", 0.3158, 0.0852, 0.0112], ["O", 0.4023, 0.6255, 0.2094], ["Si", 0.1972, 0.2998, 0.0849], ["Si", 0.1747, 0.2932, 0.6333], ["O", 0.9214, 0.4144, 0.1643], ["Si", 0.9228, 0.1767, 0.8289], ["Si", 0.1396, 0.0838, 0.7417], ["Si", 0.4927, 0.6548, 0.3095], ["Zr", 0.5124, 0.9738, 0.2638], ["O", 0.0688, 0.4084, 0.3279], ["Si", 0.528, 0.0917, 0.9102], ["O", 0.8518, 0.451, 0.7342], ["O", 0.4078, 0.8373, 0.103], ["Zr", 0.7113, 0.3838, 0.6563], ["Si", 0.143, 0.8838, 0.8704], ["Si", 0.3451, 0.651, 0.6529], ["Si", 0.8439, 0.2696, 0.4519], ["O", 0.8143, 0.3086, 0.3256], ["O", 0.8152, 0.7736, 0.257], ["O", 0.7797, 0.8996, 0.9297], ["O", 0.8622, 0.2389, 0.7206], ["O", 0.4289, 0.5475, 0.627], ["O", 0.2189, 0.6013, 0.6785], ["O", 0.8373, 0.704, 0.8601], ["O", 0.9209, 0.186, 0.1749], ["O", 0.2968, 0.3154, 0.687], ["O", 0.6288, 0.8758, 0.198], ["O", 0.2204, 0.7401, 0.1347], ["O", 0.0002, 0.6196, 0.721], ["O", 0.1524, 0.1559, 0.6267], ["O", 0.6179, 0.6665, 0.2557], ["Si", 0.5097, 0.4955, 0.5287], ["O", 0.6589, 0.0831, 0.8607], ["O", 0.7264, 0.0567, 0.0774], ["O", 0.0681, 0.5396, 0.5182], ["O", 0.1371, 0.42, 0.109], ["O", 0.0896, 0.1083, 0.3858], ["O", 0.8848, 0.1403, 0.4613], ["O", 0.2465, 0.2543, 0.2034], ["O", 0.0039, 0.9634, 0.5336], ["O", 0.4851, 0.9634, 0.9126], ["O", 0.6119, 0.7554, 0.8815], ["O", 0.5471, 0.1666, 0.0257], ["O", 0.7316, 0.7234, 0.0627], ["O", 0.1672, 0.3399, 0.5052], ["O", 0.9193, 0.9679, 0.3268], ["Si", 0.3118, 0.1837, 0.9171], ["Si", 0.0601, 0.4141, 0.4632], ["O", 0.219, 0.7459, 0.352], ["O", 0.315, 0.9272, 0.4701], ["O", 0.4902, 0.5621, 0.4086], ["O", 0.8695, 0.1038, 0.9323], ["Si", 0.1377, 0.7149, 0.2443], ["O", 0.0754, 0.5943, 0.2249], ["Si", 0.6972, 0.7596, 0.1906], ["Si", 0.0471, 0.4609, 0.204], ["Zr", 0.016, 0.0827, 0.0851], ["Si", 0.9805, 0.8312, 0.5599], ["O", 0.2113, 0.1559, 0.8316], ["O", 0.3888, 0.6595, 0.9876], ["O", 0.918, 0.7816, 0.4479], ["O", 0.5848, 0.3087, 0.7299], ["Si", 0.6469, 0.1624, 0.1209], ["O", 0.0089, 0.0866, 0.7786], ["O", 0.4344, 0.0865, 0.614], ["Zr", 0.4487, 0.2543, 0.6491], ["Si", 0.847, 0.2991, 0.1944], ["O", 0.3922, 0.7337, 0.7491]]}, "structure_after_r2scan": {"lattice_angstrom": [[11.732, -0.451, 0.166], [-0.451, 11.76, -0.433], [0.166, -0.433, 12.267]], "sites_fractional": [["Si", 0.9381, 0.7279, 0.769], ["O", 0.0515, 0.3663, 0.6981], ["O", 0.4636, 0.1754, 0.8678], ["Si", 0.3227, 0.7956, 0.4244], ["O", 0.5087, 0.9999, 0.4202], ["O", 0.3288, 0.3115, 0.0087], ["O", 0.0867, 0.7577, 0.5702], ["O", 0.9449, 0.327, 0.8845], ["O", 0.3447, 0.0127, 0.2294], ["O", 0.0487, 0.7888, 0.8325], ["O", 0.1005, 0.9461, 0.985], ["O", 0.3441, 0.7414, 0.5354], ["O", 0.7415, 0.2606, 0.1359], ["O", 0.3456, 0.1507, 0.4335], ["Zr", 0.2369, 0.1276, 0.3038], ["Si", 0.3951, 0.0388, 0.4847], ["Zr", 0.2668, 0.9509, 0.0791], ["O", 0.9249, 0.3698, 0.4947], ["Si", 0.9148, 0.8204, 0.3292], ["Si", 0.977, 0.0403, 0.4393], ["O", 0.9002, 0.8074, 0.6735], ["Si", 0.9238, 0.3444, 0.7523], ["Si", 0.0949, 0.6314, 0.6159], ["O", 0.7237, 0.2705, 0.5222], ["O", 0.1747, 0.9705, 0.7732], ["O", 0.6308, 0.5179, 0.5359], ["O", 0.1431, 0.0373, 0.1711], ["Si", 0.3482, 0.7095, 0.107], ["O", 0.4601, 0.3704, 0.4777], ["O", 0.1226, 0.2306, 0.0438], ["O", 0.2658, 0.8464, 0.9196], ["O", 0.0389, 0.804, 0.269], ["Si", 0.7565, 0.0255, 0.9526], ["Si", 0.7386, 0.7657, 0.9305], ["O", 0.4407, 0.7821, 0.3443], ["Zr", 0.4439, 0.7865, 0.892], ["O", 0.5918, 0.1121, 0.2427], ["O", 0.3104, 0.0884, 0.0054], ["O", 0.39, 0.626, 0.1953], ["Si", 0.226, 0.311, 0.1019], ["Si", 0.1502, 0.2943, 0.6345], ["O", 0.9405, 0.3907, 0.176], ["Si", 0.9329, 0.1889, 0.8548], ["Si", 0.1578, 0.1054, 0.7718], ["Si", 0.4838, 0.6558, 0.2903], ["Zr", 0.5084, 0.962, 0.2615], ["O", 0.082, 0.4015, 0.3335], ["Si", 0.5383, 0.0864, 0.9238], ["O", 0.8247, 0.4195, 0.7219], ["O", 0.408, 0.8415, 0.1108], ["Zr", 0.6871, 0.3984, 0.6235], ["Si", 0.1476, 0.8833, 0.8712], ["Si", 0.3487, 0.6641, 0.6384], ["Si", 0.8411, 0.258, 0.4539], ["O", 0.8222, 0.2731, 0.3277], ["O", 0.8162, 0.7594, 0.254], ["O", 0.7913, 0.8988, 0.9221], ["O", 0.8853, 0.2022, 0.7337], ["O", 0.4198, 0.5577, 0.5953], ["O", 0.2169, 0.6249, 0.6711], ["O", 0.8317, 0.6983, 0.8521], ["O", 0.9304, 0.1622, 0.1723], ["O", 0.2801, 0.3344, 0.6621], ["O", 0.6375, 0.8731, 0.2096], ["O", 0.2137, 0.741, 0.1426], ["O", 0.9891, 0.6155, 0.7046], ["O", 0.1322, 0.1577, 0.6574], ["O", 0.609, 0.661, 0.2326], ["Si", 0.499, 0.5048, 0.4958], ["O", 0.6684, 0.0759, 0.8732], ["O", 0.7191, 0.0385, 0.0789], ["O", 0.0835, 0.5362, 0.5148], ["O", 0.17, 0.4313, 0.1341], ["O", 0.0969, 0.0908, 0.3914], ["O", 0.8977, 0.1425, 0.4774], ["O", 0.2603, 0.2595, 0.2138], ["O", 0.9964, 0.9603, 0.5408], ["O", 0.4833, 0.9572, 0.922], ["O", 0.6095, 0.7498, 0.8906], ["O", 0.552, 0.1544, 0.0445], ["O", 0.7391, 0.733, 0.0575], ["O", 0.1359, 0.3151, 0.5065], ["O", 0.9068, 0.957, 0.3475], ["Si", 0.3416, 0.1951, 0.9298], ["Si", 0.0563, 0.4081, 0.4629], ["O", 0.2187, 0.7294, 0.3557], ["O", 0.3016, 0.929, 0.4541], ["O", 0.478, 0.5694, 0.3852], ["O", 0.8716, 0.1136, 0.9489], ["Si", 0.1341, 0.713, 0.2524], ["O", 0.0647, 0.5899, 0.2374], ["Si", 0.7008, 0.7583, 0.1851], ["Si", 0.0624, 0.4527, 0.2174], ["Zr", 0.035, 0.0914, 0.0652], ["Si", 0.9717, 0.8258, 0.559], ["O", 0.2573, 0.1875, 0.828], ["O", 0.3719, 0.6621, 0.9843], ["O", 0.9082, 0.7686, 0.4493], ["O", 0.5475, 0.3306, 0.6842], ["Si", 0.6517, 0.148, 0.1313], ["O", 0.0477, 0.1217, 0.8541], ["O", 0.4145, 0.0924, 0.6074], ["Zr", 0.4165, 0.2662, 0.5961], ["Si", 0.8613, 0.2741, 0.2016], ["O", 0.4075, 0.7356, 0.7406]]}, "run_times": ["r²SCAN and HSE06 on the channel in our DFT code, 2 runs (3 to 12 atoms): 8 to 30 s each on 16 vCPUs (AMD EPYC, Intel Xeon).", "melt, quench and vibrations of the glass with PET-MAD, 6 runs (105 atoms): 2,096 to 2,919 s each on 4 vCPUs (AMD EPYC).", "r²SCAN relaxation of the glass in our DFT code, 6 runs (105 atoms): 147 to 298 s each on 16 vCPUs (AMD EPYC, Intel Xeon).", "levels of the glass in our DFT code, once with HSE06 and twice with dielectric-dependent PBE0, 6 runs (105 atoms): 172 to 448 s each on 16 vCPUs (AMD EPYC, Intel Xeon).", "melt and quench of the film with PET-MAD, 16 runs (132 atoms): 1,744 to 2,681 s each on 4 vCPUs (AMD EPYC).", "relaxation of the sheet on the film with PET-MAD and D3, 16 runs (168 atoms): 246 to 754 s each on 4 vCPUs (AMD EPYC, Intel Xeon).", "r²SCAN+rVV10 relaxation of the stack in our DFT code, 16 runs (168 atoms): 66 to 124 s each on 16 vCPUs (AMD EPYC, Intel Xeon)."]}